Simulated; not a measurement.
{"formula": "Pt2RhO6", "space_group": "C2/m", "property": "altermagnetism and spin splitting", "method": {"name": "r²SCAN+rVV10", "program": "dft", "known_error": "Its classing of a given order agreed with a second analysis for all 137 antiferromagnets in our tests, so it is as sure as the calculated order and structure."}, "notes": ["These values belong to the calculated collinear order, which may well not be the real one, and another order would have others.", "The values leave out spin–orbit coupling.", "The remaining notes are on the crystal's structure and ground state.", "Without a U, the gap in r²SCAN+rVV10 of a compound with moments on an open d shell can be several times too narrow.", "The magnetic orders were compared without spin–orbit coupling, which is strong on Rh, and can change which is lowest.", "r²SCAN+rVV10 can choose the wrong magnetic order, or give one to a crystal that really has none."], "structure": {"cell": {"a": 12.315, "b": 3.095, "c": 5.501, "beta": 92.63}, "sites": [["Pt", "4i", 0.3335, 0, 0.6685], ["Rh", "2a", 0, 0, 0], ["O", "4i", 0.1604, 0, 0.0968], ["O", "4i", 0.1724, 0, 0.5687], ["O", "4i", 0.4914, 0, 0.7695]], "relaxed_in": "r²SCAN+rVV10", "starting_structure": "a calculated one from the Alexandria database"}, "values": {"is_altermagnet": false, "largest_spin_moment_within_a_sphere_μB": 0.32}, "ground_state": {"method": "r²SCAN+rVV10", "program": "dft", "energy_above_hull_meV_per_atom": 129, "magnetic_order": "antiferromagnetic"}, "notes_on_the_results": {"notes": ["In the calculated order, spins are opposed in all of the Rh–Rh pairs at 3.10 Å. The real crystal's pattern can be another.", "It isn't an altermagnet, since a translation takes one spin's atoms to the other's, which makes the two spins' bands the same at every k-point. None of the orders that were searched is one."]}}